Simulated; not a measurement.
{"formula": "UPdAs2", "space_group": "P4/nmm", "property": "band gap", "method": {"name": "HSE06, without phonons or spin–orbit coupling", "program": "dft", "known_error": "In our tests HSE06 closed several narrow gaps, of up to 0.3 eV, and an optical one of 0.75 eV. A zero can also be false where the real crystal has a lower symmetry."}, "notes": ["The run keeps the crystal's symmetry, so it could miss a gap that needs orbitals or charges to order.", "The remaining notes are on the crystal's structure and ground state.", "A partly filled 5f shell has several states in r²SCAN, and a calculation can end in one that is up to 0.1 eV per atom above the lowest, with another gap and another ranking of the magnetic orders. In our tests, r²SCAN's volumes for metals with moments on uranium ran from 4% too small to 7% too large.", "DFT can miss strong correlation in the 5f bands of uranium, so the real states at the Fermi level may be quite different.", "r²SCAN can give a metal moments that are too large, or that the real one lacks, and can choose the wrong order."], "caution": "The crystal's structure or ground state is in some doubt; see the notes after the results.", "values": {"band_gap_eV": 0.0}, "structure": {"origin_choice": 2, "cell": {"a": 4.002, "c": 9.667}, "sites": [["U", "2c", 0.25, 0.25, 0.2634], ["Pd", "2a", 0.75, 0.25, 0], ["As", "2b", 0.75, 0.25, 0.5], ["As", "2c", 0.25, 0.25, 0.819]], "relaxed_in": "r²SCAN", "starting_structure": "a calculated one from the Materials Project"}, "ground_state": {"method": "r²SCAN", "program": "dft", "energy_above_hull_meV_per_atom": 0, "band_gap_eV": 0.0, "band_gap_with_spin_orbit_eV": 0.0, "magnetic_order": "ferromagnetic", "kind_of_order_is_decided_in_this_method": false}, "notes_on_the_results": {"notes": ["Neither spin has a gap at the Fermi level in HSE06.", "The remaining notes are on the crystal's structure and ground state.", "The ground state's moments on uranium are the spins alone, without the orbital moments that spin–orbit coupling brings. The real moments on uranium, and their order, may be quite different, and in many such metals they vanish.", "The magnetic order is undecided, since an order that lay near or below parallel spins in rougher runs has no final run on this structure.", "A distortion to a lower symmetry strains the crystal by up to 1.1%, which is averaged out in the structure that is given.", "Spin–orbit coupling takes the ground state's density of states at the Fermi level from 0.43 to 0.52 per eV per atom."]}, "run_times": {"this_property": ["HSE06 single point with band energies, 3 runs (8 atoms, 96 k-points, bands at 10 k-points, spin-polarised): 9.4 to 26 min each on 16 vCPUs (AMD EPYC), summing to 48 min.", "PBEsol+U single point, 3 runs (8 atoms, 18 k-points, spin-polarised): 9 to 89 s each on 4 vCPUs (AMD EPYC), summing to 2.0 min.", "PBEsol+U search for the lowest filling of the orbitals (8 atoms, 18 k-points, spin-polarised, light settings): 3.0 min on 4 vCPUs (AMD EPYC).", "HSE06 single point with band energies, with its SCF unconverged, 2 runs (8 atoms, 96 k-points, bands at 10 k-points, spin-polarised): 2.1 to 3.0 min each on 16 vCPUs (AMD EPYC).", "Together these used 14 vCPU-hours."]}}